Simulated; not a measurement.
{"reaction": "Al(nBu)Cl2 → AlCl2 + nBu", "what": "Loss of nBu from butyldichloroaluminium as a radical, in the gas", "ligands": {"nBu": "butyl"}, "about": "Each species is calculated as one uncharged molecule in vacuum, in its lowest form found, whatever its form in a real solid, liquid or vapour. Molecules are chosen to fill series, and some have never been made.", "series": ["Loss of nBu from M(nBu)Cl2 as a radical, in the gas", "Loss of X from AlCl2X as a radical, in the gas"], "method": {"program": "The DFT code, in Gaussian basis sets, with all electrons and scalar relativity (X2C).", "structures": "Shapes, conformers and spins were searched with the learned potential OrbMol-v2. The lowest few of each spin were then relaxed in PBE0-D3(BJ), which also gave the harmonic vibrations. That used x2c-TZVPPall on C and H, and the energies' basis on other atoms.", "energies": "Single points on those structures, each with a search for lower electronic states, in x2c-TZVPPall (quadruple zeta from K on) with added diffuse functions, and with no counterpoise correction. Open shells are unrestricted, and so is a singlet where that lowers it. Each species has the spin that is lowest in ωB97M-V, which is the main method. ωB97M(2) is a double hybrid.", "CCSD(T)": "On restricted Hartree–Fock orbitals, in x2c-TZVPPall, plus MP2's change on going to x2c-QZVPPall with added diffuse functions. Hf to Hg instead have cc-pwCVTZ-PP and cc-pwCVQZ-PP, with core potentials. The valence is correlated, with any shells just under it, and the rest is frozen. It isn't extrapolated to a complete basis.", "thermal_terms": "An ideal gas at 1 bar, of rigid rotors with PBE0-D3(BJ)'s unscaled harmonic vibrations. The entropy of modes under about 100 cm⁻¹ is damped by Grimme's formula. Only one conformer counts, so entropies and free energies of floppy molecules are rough. All the methods share these terms, and the spin–orbit shift.", "charges_and_bond_orders": "Intrinsic charges and spin populations come from the DFT code's own form of intrinsic atomic orbitals, and bond orders are Wiberg–Mayer indices in similar orbitals.", "spin_orbit_coupling": "Only degenerate radicals' first-order lowering is counted, from their PBE0 orbitals, or for a free atom from the DFT code's built-in PBE atom."}, "check_against_measurements": "This reaction counts as unchecked, as the check had too few cases like it. On 36 measured main-group bond enthalpies (nearly all to H, halogens or alkyls, and none of them to Ga or In), ωB97M-V is off by a mean of 10 kJ/mol (3.1%), and passes the marks that were set beforehand.", "check_of_the_search": "Of 139 random reactions that were searched again, with 2.5 times the effort and other random starts, 0 of 263 species and 2 of 32 saddles came out over 4 kJ/mol lower. The largest fall in a barrier was 41 kJ/mol (13%). The reaction enthalpies moved by a mean of 0.1 kJ/mol (0.04%). That leaves out 1 whose repeat hadn't ended.", "products_less_reactants": {"enthalpy_at_298_K_kJ_per_mol": {"ωB97M-V": 345.9, "PBE0-D3(BJ)": 323.0, "r²SCAN-D4": 307.0, "ωB97M(2)": 340.0, "CCSD(T)": 335.4}, "agreement": "The 5 values agree on its sign. They span 39 kJ/mol, or 11% of ωB97M-V's.", "its_parts_kJ_per_mol": {"ωB97M-V electronic energy": 358.1, "spin–orbit shift": 0.0, "PBE0-D3(BJ) zero-point energy": -15.5, "heating to 298 K": 3.3}, "PBE0-D3(BJ)_entropy_at_298_K_J_per_mol_K": 195, "ωB97M-V_Gibbs_energy_at_1_bar_kJ_per_mol": {"298 K": 288, "500 K": 247, "700 K": 206}, "D3(BJ)_dispersion's_part_of_PBE0's_value_kJ_per_mol": 15.4}, "the_broken_bond_in_PBE0-D3(BJ)": {"ligand": "nBu", "distances_Å": {"Al–C": 1.939}, "bond_order": 0.81, "relaxed_force_constant_N_per_m": 238, "ligand's_intrinsic_charge_e": -0.28, "ligand's_Bader_charge_e": -0.69, "electronic_energy_to_part_the_unrelaxed_fragments_kJ_per_mol": 374, "their_relaxation_afterwards_kJ_per_mol": {"the rest": 0, "the ligand": -39}}, "ceilings_on_the_rate": {"method": "A rough ceiling, as no path was searched: the equilibrium constant, times the rate at which the two products would rejoin if every collision of hard spheres 5 Å across did so, and at most kT/h. A barrier to rejoining, a change of spin or the need to line up makes the real rate lower, perhaps by powers of ten. It's the forward rate alone, in the high-pressure limit, so a small molecule at a reactor's pressure can be far slower, and a surface far faster. The rates aren't checked against measurements, and an error of 10 kJ/mol changes one 8-fold at 300 °C. The methods share their entropies, whose error can be tenfold too, and isn't in the spread.", "200 °C": {"log10_of_the_rate_per_s": {"ωB97M-V": -18.1, "PBE0-D3(BJ)": -15.5, "r²SCAN-D4": -13.8, "ωB97M(2)": -17.4, "CCSD(T)": -16.9}, "spread_across_methods_in_powers_of_ten": 4.3, "in_ωB97M-V": {"set_by": "the products' parting", "ΔH_kJ_per_mol": 345, "log10_of_the_prefactor_of_exp(−ΔH/RT)_per_s": 20.1}}, "300 °C": {"log10_of_the_rate_per_s": {"ωB97M-V": -11.4, "PBE0-D3(BJ)": -9.3, "r²SCAN-D4": -7.8, "ωB97M(2)": -10.8, "CCSD(T)": -10.4}, "spread_across_methods_in_powers_of_ten": 3.5, "in_ωB97M-V": {"set_by": "the products' parting", "ΔH_kJ_per_mol": 345, "log10_of_the_prefactor_of_exp(−ΔH/RT)_per_s": 20.0}}, "400 °C": {"log10_of_the_rate_per_s": {"ωB97M-V": -6.7, "PBE0-D3(BJ)": -4.9, "r²SCAN-D4": -3.7, "ωB97M(2)": -6.3, "CCSD(T)": -5.9}, "spread_across_methods_in_powers_of_ten": 3.0, "in_ωB97M-V": {"set_by": "the products' parting", "ΔH_kJ_per_mol": 344, "log10_of_the_prefactor_of_exp(−ΔH/RT)_per_s": 19.9}}}, "species": [{"species": "Al(nBu)Cl2", "name": "butyldichloroaluminium", "formula": "C4H9AlCl2", "spin": "singlet", "starts_relaxed": {"by the learned potential": 40, "by DFT, until clearly higher": 3}, "in_PBE0-D3(BJ)": {"bonds_to_the_centre": [{"ligand": "nBu", "count": 1, "distances_Å": {"Al–C": 1.939}, "bond_order": 0.81, "relaxed_force_constant_N_per_m": 238, "ligand's_intrinsic_charge_e": -0.28}, {"ligand": "Cl", "count": 2, "distances_Å": {"Al–Cl": 2.1}, "bond_order": 0.93, "relaxed_force_constant_N_per_m": 244, "ligand's_intrinsic_charge_e": -0.37}], "angles_degrees": {"C–Al–Cl": [121, 123], "Cl–Al–Cl": [116]}, "centre's_charge_e": {"intrinsic": 1.03, "Bader": 2.34}, "dipole_moment_D": 3.03, "highest_filled_level_eV": -8.09, "orbital_gap_eV": 7.57, "zero_point_energy_kJ_per_mol": 329.0, "entropy_at_298_K_J_per_mol_K": 413, "strongest_harmonic_infrared_bands_[cm⁻¹,km/mol]": [[570, 141], [668, 76], [684, 59], [2958, 55], [3094, 50]], "atoms_Å": "Al 0.000 0.000 0.000; C 0.712 -1.786 2.064; C -0.585 -2.576 2.015; C -1.756 -1.784 1.446; C -1.489 -1.241 0.041; H 1.160 -1.647 1.065; H 0.579 -0.813 2.548; H 1.493 -2.310 2.618; H -0.835 -2.908 3.026; H -0.432 -3.483 1.422; H -1.982 -0.954 2.124; H -2.645 -2.423 1.442; H -2.378 -0.724 -0.336; H -1.291 -2.062 -0.656; Cl 1.565 -0.146 -1.392; Cl -0.039 1.755 1.154"}}, {"species": "AlCl2", "name": "aluminium dichloride", "formula": "AlCl2", "spin": "doublet", "⟨S²⟩_in_ωB97M-V": 0.751, "starts_relaxed": {"by the learned potential": 8, "by DFT, until clearly higher": 3}, "in_PBE0-D3(BJ)": {"bonds_to_the_centre": [{"ligand": "Cl", "count": 2, "distances_Å": {"Al–Cl": 2.101}, "bond_order": 1.0, "relaxed_force_constant_N_per_m": 241, "ligand's_intrinsic_charge_e": -0.36}], "angles_degrees": {"Cl–Al–Cl": [119]}, "centre's_charge_e": {"intrinsic": 0.72, "Bader": 1.63}, "centre's_intrinsic_spin_population": 0.83, "dipole_moment_D": 1.49, "highest_filled_level_eV": -6.72, "orbital_gap_eV": 3.38, "zero_point_energy_kJ_per_mol": 7.0, "entropy_at_298_K_J_per_mol_K": 290, "strongest_harmonic_infrared_bands_[cm⁻¹,km/mol]": [[144, 7], [456, 46], [571, 169]], "atoms_Å": "Al 0.000 0.000 0.000; Cl 0.997 0.455 -1.792; Cl 0.917 -1.303 1.369"}}, {"species": "nBu", "name": "butyl radical", "formula": "C4H9", "smiles": "[CH2]CCC", "spin": "doublet", "⟨S²⟩_in_ωB97M-V": 0.753}], "run_times": ["search over shapes, conformers and spins, with the learned potential OrbMol-v2, 3 runs (3 to 16 atoms): 9 to 112 s each on 4 vCPUs (AMD EPYC).", "PBE0-D3(BJ) relaxations and vibrations, in the DFT code (16 atoms): 129 s on 8 vCPUs (AMD EPYC).", "single points in four functionals, with PBE0's charges and bond orders, in the DFT code (16 atoms): 93 s on 8 vCPUs (AMD EPYC).", "PBE0-D3(BJ) relaxations and vibrations, in the DFT code, 2 runs (3 to 13 atoms): 25 to 31 s each on 4 vCPUs (AMD EPYC).", "single points in four functionals, with PBE0's charges and bond orders, in the DFT code, 2 runs (3 to 13 atoms): 10 to 35 s each on 4 vCPUs (AMD EPYC).", "CCSD(T) in a triple-zeta basis, and MP2 in a quadruple-zeta one, in the DFT code (16 atoms): 213 s on 16 vCPUs (AMD EPYC).", "CCSD(T) in a triple-zeta basis, and MP2 in a quadruple-zeta one, in the DFT code (3 atoms): 8 s on 4 vCPUs (AMD EPYC).", "CCSD(T) in a triple-zeta basis, and MP2 in a quadruple-zeta one, in the DFT code (13 atoms): 103 s on 8 vCPUs (AMD EPYC).", "PBE0-D3(BJ) single points of the two unrelaxed fragments, in the DFT code (3 atoms): 6 s on 4 vCPUs (AMD EPYC)."]}